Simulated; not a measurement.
{"property": "formation energy and charge levels of a defect in a 2D semiconductor or insulator", "host": "monolayer MoS₂ (2H)", "formula": "MoS2", "defect": "H on a site of S", "symbol": "H_S", "series": ["Atoms on a site of S, in monolayer MoS₂, with what is put in changing", "Monolayers with H on the site of an anion, with the host changing", "H_S in monolayer MoS₂, with the biaxial strain changing"], "method": "Plane-wave PAW DFT in our DFT code, on a free-standing monolayer that repeats only in its plane, with no symmetry and no vibrations. r²SCAN+rVV10 made 77 rough relaxations in a cell of 48 sites at one k-point, from different sites, remade bonds, random moves and net spins, and from the lowest neutral shapes among 120 relaxations in the learned potential PET-MAD and in another. r²SCAN+rVV10 relaxed the lowest few at each charge in the main cell of 108 sites at Γ, and HSE06, which has no dispersion here, relaxed the lowest few of those, and each charge's shape at the next. r²SCAN+rVV10 also tried HSE06's lowest. rev-vdW-DF2 relaxed only r²SCAN+rVV10's lowest, or failing that HSE06's. Each of these three functionals has its own lattice, which is held. Forces were brought under 0.025 eV/Å. The charges from −2 to +2 were tried. The screened hybrid is a single point on HSE06's structure. It is r²SCAN with a share of exact exchange that follows the sheet's calculated screening, from 6% at short range to 100% at long range. Spin–orbit coupling is only in the values that name it, which are single points with any moment along the normal. Each listed charge's lowest state in the main cell was tested by our DFT code's search for lower electronic states. A charged cell is corrected to a lone defect by our own form of the dielectric-slab correction (after Komsa and others, Phys. Rev. X 4, 031044), with r²SCAN+rVV10's static polarisabilities and the far atoms' potentials.", "lab_check_and_known_error": "This kind missed its lab check for levels, sites and ionisation energies, and passed it for the type of doping. The levels were measured by tunnelling in Mo and W dichalcogenides on substrates, while these sheets are free, and are themselves uncertain by 0.1 to 0.35 eV. With spin–orbit shifts added, HSE06's one-electron levels missed 21 measured depths by 0.30 eV on average (14% of the gap, against a mark of 10%), mostly by being shallower, and ordered 87% of clearly different pairs rightly. Its charge transition levels missed 12 by 0.29 eV (15%), the screened hybrid's by 0.27 (14%), and both ordered only 55% rightly. HSE06 had the measured type of doping in 24 of 26 cases, and the site, shape or spin in 10 of 14, some of them measured on thicker crystals, and two hosts' ionisation energies missed by 3% on average. Before doubtful measurements were set aside those were 25 of 29, 10 of 15 and, for three hosts, 6%. No formation energy was checked against a measurement. In r²SCAN+rVV10, and mostly in Mo and W dichalcogenides, a cell about twice as large moved formation energies and levels by 0.02 eV on average (under 1% of the mean energy or gap), though a shallow carrier's can move by 0.2. In that functional VASP repeated 49 formation energies to 0.02 eV on average (0.7% of their mean size), and 99 levels to under 0.01 eV (0.3% of the gap). In 59 cases from across this kind, a search with three times the starts found an HSE06 state that was over 0.1 eV lower (4% of a typical gap) at 10 of 195 charges, by up to 0.85 eV, though at none in a Mo or W dichalcogenide.", "definitions": "A defect counts as named while its guests stay near their sites and no other atom leaves its own by most of a bond. Other defects of the same atoms, such as swaps, weren't searched in full. Charge transition levels are thermodynamic, between the lowest shapes and spins found at each charge, and include the weakly screened energy of charging a sheet in vacuum. Of the band gaps, only the screened hybrid's and G₀W₀'s have that energy too, so a level just beyond another method's edge (a negative depth) can be inside a free sheet's gap. The screened hybrid's depths can be a few tenths of an eV too large, as its gap is mostly wider than G₀W₀'s and lacks spin–orbit coupling. A substrate or a dielectric would narrow the gap, and make donors and acceptors shallower. A carrier spreads over the cell if its mean weight on the outer half of the atoms is over 60% of that on all. A charge that is only such a carrier isn't counted, and a method that doesn't hold a charge has no value for its levels. A defect that is positive at mid-gap acts as a donor, and one that is negative as an acceptor, while a neutral one may still be a deep trap. There two charges are given where a level lies within 0.1 eV, and a neutral defect's spread carrier counts as given up. The screening length is 2π times the in-plane polarisability. One-electron levels are Kohn–Sham eigenvalues above that method's valence band, aligned by the far atoms with no charge correction. They're among the ten bands on either side of the last filled one, less those that spread over the cell. Without spin or spin–orbit coupling each holds two electrons. HSE06's solid reservoirs have r²SCAN+rVV10's cells, which are scaled to its own minimum unless they hold layers, chains or molecules. In a limit that is rich in one of the host's elements, the monolayer sets the other's, and no further compound is considered. A method in which the monolayer is unstable against its elements has no such limits. Heights count from the bent sheet, and nearest atoms are in Å from the defect's middle, with z along the normal. Moments are Hirshfeld's. A small v is a vacancy.", "notes": ["At the charge +2, r²SCAN+rVV10 didn't hold a further hole at the defect.", "In HSE06 the level to the charge -2 lies well inside the conduction band, and isn't listed."], "host_values": {"lattice_constants_Å": {"HSE06": [3.15], "r²SCAN+rVV10": [3.172], "rev-vdW-DF2": [3.17]}, "bonds_in_HSE06_Å": {"Mo–S": [2.39]}, "band_gap_eV": {"HSE06": 2.22, "screened hybrid": 2.75, "r²SCAN+rVV10": 1.77, "rev-vdW-DF2": 1.73, "r²SCAN+rVV10 with spin–orbit coupling": 1.73, "G₀W₀ from r²SCAN, on HSE06's structure": 2.49}, "valence_band_from_the_vacuum_eV": {"HSE06": -6.38, "screened hybrid": -6.66, "r²SCAN+rVV10": -6.16, "rev-vdW-DF2": -6.16, "r²SCAN+rVV10 with spin–orbit coupling": -6.12}, "static_screening_length_in_r²SCAN+rVV10_Å": 42.2, "formation_energy_eV_per_formula_unit": {"HSE06": -2.92, "r²SCAN+rVV10": -2.78, "rev-vdW-DF2": -2.68}}, "formation_energy_when_neutral_eV": {"from H₂ gas and α-S": {"HSE06": 2.54, "r²SCAN+rVV10": 2.61, "rev-vdW-DF2": 2.61}, "on the two limits": "They are lower bounds, since a guest's own compounds with the host's elements may form first, which can raise them by several eV.", "Mo-rich, with H from H₂ gas": {"HSE06": 1.08, "r²SCAN+rVV10": 1.22, "rev-vdW-DF2": 1.27}, "S-rich, with H from H₂ gas": {"HSE06": 2.54, "r²SCAN+rVV10": 2.61, "rev-vdW-DF2": 2.61}}, "charge_with_the_Fermi_level_at_mid_gap": {"HSE06": "0", "screened hybrid": "0", "r²SCAN+rVV10": "0", "rev-vdW-DF2": "0"}, "charges_stable_within_the_gap": {"HSE06": [1, 0, -1], "screened hybrid": [1, 0, -1]}, "charge_transition_levels": [{"transition": "(+1/0)", "from_the_vacuum_eV": {"HSE06": -5.71, "screened hybrid": -5.69, "r²SCAN+rVV10": -5.71, "rev-vdW-DF2": -5.68, "r²SCAN+rVV10 with spin–orbit coupling": -5.7}, "above_the_valence_band_eV": {"HSE06": 0.66, "screened hybrid": 0.97, "r²SCAN+rVV10": 0.45, "rev-vdW-DF2": 0.48, "r²SCAN+rVV10 with spin–orbit coupling": 0.42}, "below_the_conduction_band_eV": {"HSE06": 1.56, "screened hybrid": 1.79, "r²SCAN+rVV10": 1.31, "rev-vdW-DF2": 1.25, "r²SCAN+rVV10 with spin–orbit coupling": 1.31}}, {"transition": "(0/-1)", "from_the_vacuum_eV": {"HSE06": -4.75, "screened hybrid": -4.74, "r²SCAN+rVV10": -4.73, "rev-vdW-DF2": -4.68, "r²SCAN+rVV10 with spin–orbit coupling": -4.73}, "above_the_valence_band_eV": {"HSE06": 1.62, "screened hybrid": 1.92, "r²SCAN+rVV10": 1.43, "rev-vdW-DF2": 1.48, "r²SCAN+rVV10 with spin–orbit coupling": 1.39}, "below_the_conduction_band_eV": {"HSE06": 0.6, "screened hybrid": 0.83, "r²SCAN+rVV10": 0.34, "rev-vdW-DF2": 0.24, "r²SCAN+rVV10 with spin–orbit coupling": 0.34}}], "agreement_of_the_methods": "HSE06, r²SCAN+rVV10 and rev-vdW-DF2 agree on the sign of the formation energy from the elements, and span 0.07 eV, or 3% of the largest. HSE06, screened hybrid, r²SCAN+rVV10 and rev-vdW-DF2 agree on its charge at mid-gap. From the vacuum, the 4 functionals' (+1/0) levels span 0.03 eV, or 1% of HSE06's gap. From the vacuum, the 4 functionals' (0/-1) levels span 0.07 eV, or 3% of HSE06's gap.", "states": [{"charge": 1, "method": "HSE06", "net_spin_μB": 0, "structure": "One H lies 0.59 Å inwards from a site of S, with 3 Mo at 2.04 Å.", "Bader_charges_e": ["H -0.41"], "one_electron_levels_in_the_gap_eV": {"HSE06": ["1.41 (×2): empty, 63% on Mo, 29% on S, 8% on H"], "r²SCAN+rVV10 with spin–orbit coupling": ["0.85 (×2): empty", "0.89 (×2): empty"]}, "charge_correction_eV": 0.76, "nearest_atoms": ["H 0.00 0.00 0.91", "Mo -1.54 0.89 -0.08", "Mo 0.00 -1.78 -0.08", "Mo 1.54 0.89 -0.08", "S 0.00 0.00 -1.65", "S 1.54 -2.67 1.50", "S 3.08 0.00 1.50", "S 1.54 2.67 1.50", "S -1.54 -2.67 1.50", "S -1.54 2.67 1.50", "S -3.08 0.00 1.50"]}, {"charge": 0, "method": "HSE06", "net_spin_μB": 1, "structure": "One H lies 0.58 Å inwards and 0.24 Å sideways from a site of S, with 2 Mo at 1.93 Å. From it, that site's other neighbours are 1 Mo at 2.34 Å.", "largest_moments_μB": ["Mo 0.70", "Mo 0.09", "Mo 0.09"], "Bader_charges_e": ["H -0.39"], "one_electron_levels_in_the_gap_eV": {"HSE06": ["0.55: up, filled, 62% on Mo, 30% on S, 7% on H", "1.68: up, empty, 65% on Mo, 27% on S, 8% on H", "1.81: down, empty, 65% on Mo, 27% on S, 8% on H", "2.03: down, empty, 63% on Mo, 31% on S, 7% on H"], "r²SCAN+rVV10 with spin–orbit coupling": ["0.69: filled", "1.13: empty", "1.28: empty", "1.43: empty"]}, "nearest_atoms": ["H 0.00 0.00 0.91", "Mo -0.16 -1.64 -0.08", "Mo 1.34 0.97 -0.08", "Mo -1.80 1.04 -0.16", "S -0.21 0.13 -1.67", "S 1.36 -2.54 1.51", "S 2.89 0.10 1.51", "S -1.73 -2.53 1.49", "S 1.33 2.77 1.50", "S -1.77 2.79 1.47", "S -3.29 0.14 1.47", "Mo 2.93 -1.69 -0.06"]}, {"charge": -1, "method": "HSE06", "net_spin_μB": 2, "structure": "One H lies 0.68 Å inwards from a site of S, with 3 Mo at 2.02 Å.", "largest_moments_μB": ["Mo 0.64", "Mo 0.63", "Mo 0.63", "Mo -0.08", "Mo -0.08", "Mo -0.08"], "Bader_charges_e": ["H -0.38"], "one_electron_levels_in_the_gap_eV": {"HSE06": ["0.87 (×2): up, filled, 64% on Mo, 28% on S, 8% on H", "0.08: down, filled, 60% on Mo, 39% on S"], "r²SCAN+rVV10 with spin–orbit coupling": ["0.08: filled", "0.93: filled", "0.97: filled"]}, "charge_correction_eV": 0.76, "nearest_atoms": ["H 0.00 0.00 0.79", "Mo 1.55 0.90 -0.14", "Mo -0.01 -1.80 -0.14", "Mo -1.57 0.90 -0.14", "S -0.01 0.00 -1.71", "S 1.53 -2.66 1.48", "S -1.55 2.66 1.48", "S 3.06 0.00 1.48", "S 1.53 2.66 1.48", "S -3.08 0.00 1.48", "S -1.54 -2.66 1.48"], "next_states_found": [{"higher_by_eV": {"HSE06": 0.15}, "net_spin_μB": 0, "structure": "One H lies 0.62 Å inwards and 0.35 Å sideways from a site of S, with 2 Mo at 1.89 and 1.95 Å. From it, that site's other neighbours are 1 Mo at 2.41 Å. Its moments are opposed (a broken-symmetry state), so this isn't a true gap between multiplets."}, {"higher_by_eV": {"HSE06": 0.32}, "net_spin_μB": 0, "structure": "One H lies 0.64 Å inwards and 0.32 Å sideways from a site of S, with 3 Mo at 1.83, 2.13 and 2.17 Å."}]}], "run_times": ["r²SCAN+rVV10 single point in our DFT code (48 atoms): 16 s on 4 vCPUs (AMD EPYC).", "r²SCAN+rVV10 rough relaxations of the search, up to eight in turn, in our DFT code, 19 runs (48 atoms): 33 to 1,210 s each on 4 vCPUs (AMD EPYC, Intel Xeon).", "relaxations with a learned potential, and not DFT (48 atoms): 11 s on one shared H100.", "relaxations with the learned potential PET-MAD, and not DFT (48 atoms): 91 s on 16 vCPUs (Intel Xeon).", "r²SCAN+rVV10 single point in our DFT code, 6 runs (108 atoms): 28 to 94 s each on 16 vCPUs (AMD EPYC).", "r²SCAN+rVV10 relaxation in our DFT code, 11 runs (108 atoms): 50 to 168 s each on 16 vCPUs (AMD EPYC).", "HSE06 single point in our DFT code (108 atoms): 13 s on one H200.", "HSE06 relaxation in our DFT code, 10 runs (108 atoms): 11 to 40 s each on one H200.", "HSE06 relaxation in our DFT code, 2 runs (108 atoms): 19 to 37 s each on one H100.", "HSE06 search for a lower electronic state in our DFT code, 3 runs (108 atoms): 34 to 49 s each on one H200.", "r²SCAN+rVV10 search for a lower electronic state in our DFT code, 5 runs (108 atoms): 165 to 1,128 s each on 16 vCPUs (AMD EPYC, Intel Xeon).", "screened hybrid single point in our DFT code (108 atoms): 24 s on one H200.", "screened hybrid single point with a search for a lower electronic state in our DFT code, 3 runs (108 atoms): 40 to 132 s each on one H200.", "rev-vdW-DF2 single point in our DFT code (108 atoms): 30 s on 16 vCPUs (AMD EPYC).", "rev-vdW-DF2 relaxation with a search for a lower electronic state in our DFT code, 4 runs (108 atoms): 39 to 354 s each on 16 vCPUs (AMD EPYC).", "r²SCAN+rVV10 spin–orbit single point in our DFT code (108 atoms): 11 s on one H200.", "r²SCAN+rVV10 spin–orbit single point with a search for a lower electronic state in our DFT code, 4 runs (108 atoms): 16 to 36 s each on one H200.", "HSE06 search for a lower electronic state in our DFT code (108 atoms): 39 s on one H100.", "screened hybrid single point with a search for a lower electronic state in our DFT code (108 atoms): 98 s on one H100."]}